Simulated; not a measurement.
{"formula": "Ni7PdSi8", "space_group": "P-1", "property": "a calculation that gave no result", "of": {"calculation": "the Raman spectrum"}, "method": {"name": "the Raman spectrum, for the crystal as relaxed in r²SCAN", "program": "dft"}, "structure": {"cell": {"a": 7.653, "b": 7.67, "c": 8.481, "alpha": 114.39, "beta": 114.27, "gamma": 94.95}, "sites": [["Ni", "2i", 0.029, 0.3393, 0.3773], ["Ni", "2i", 0.1616, 0.9668, 0.6213], ["Ni", "2i", 0.2247, 0.9147, 0.1267], ["Ni", "2i", 0.2777, 0.5907, 0.8701], ["Ni", "2i", 0.3405, 0.5273, 0.3751], ["Ni", "2i", 0.4137, 0.2195, 0.1277], ["Ni", "2i", 0.4686, 0.1564, 0.6196], ["Pd", "2i", 0.0921, 0.2783, 0.8748], ["Si", "2i", 0.064, 0.6349, 0.382], ["Si", "2i", 0.1118, 0.1894, 0.1309], ["Si", "2i", 0.1414, 0.0673, 0.3821], ["Si", "2i", 0.2111, 0.622, 0.1345], ["Si", "2i", 0.3063, 0.8897, 0.8744], ["Si", "2i", 0.3629, 0.4448, 0.6257], ["Si", "2i", 0.4016, 0.3053, 0.8747], ["Si", "2i", 0.4418, 0.8598, 0.6236]], "relaxed_in": "r²SCAN", "starting_structure": "an ordered model of a disordered alloy, made by putting other elements into a structure from the Materials Project or the Crystallography Open Database and relaxing it with the learned potential PET-OMat"}, "ground_state": {"method": "r²SCAN", "program": "dft", "energy_above_hull_meV_per_atom": 21, "magnetic_order": "none"}, "notes_on_the_results": {"notes": ["It was stopped before it finished."]}, "run_times": {"this_calculation": ["r²SCAN DFPT Γ-point phonons with their ground state, unfinished (32 atoms, 294 k-points): 20 h on 16 vCPUs (AMD EPYC)."]}}